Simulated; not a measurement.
{"formula": "C16H12I2", "space_group": "R-3m", "property": "relaxed structure and formation energy", "method": {"name": "r²SCAN+rVV10", "program": "dft", "known_error": "On molecular and organic crystals with hydrogen in our tests, none with a Hubbard U, it put 14 formation energies 0.1 eV per atom below their measured enthalpies, and made volumes 5% too small, on average. Its competing phases and elements may have used any of our builds. Put on one zero, their energies agreed within 0.13 meV per atom in nine of ten, but about one magnetic run in fifty ended in another state."}, "notes": ["A learned potential took the relaxation's first steps, and DFT finished it. No distortion of lower symmetry was looked for, except any that an order of spins or orbitals brings, so the crystal may be unstable against one.", "The values with spin–orbit coupling rest on a further run, with no atom moved. All the others leave it out.", "The hull is built from a list of measured and predicted phases of these elements, in the same method. Most of those were relaxed by a learned potential and then loosely by DFT, which in a few left the potential's cell as it was.", "The formation energy leaves out zero-point energy, which matters with so much hydrogen.", "The cohesive energy is relative to free atoms, and not to free molecules.", "An organic compound can lie far above the hull and still keep, since its bonds change only over high barriers.", "A label such as C1 counts that element's sites, in the structure's order.", "The formation energy is relative to graphite, H₂ molecules and solid I₂.", "Our list of phases has no other structure of this formula, so none was compared.", "In a crystal of molecules, the gap in r²SCAN+rVV10 was typically 35 to 45% narrower than by G₀W₀ in our tests."], "values": {"formation_energy_eV_per_atom": 0.395, "energy_above_hull_meV_per_atom": 524, "cohesive_energy_eV_per_atom": 4.75, "band_gap_eV": 3.34, "gap_is_direct": true, "least_direct_gap_eV": 3.34, "density_g_per_cm3": 2.28, "volume_Å3_per_atom": 11.13, "magnetic_order": "none", "formation_energy_with_spin_orbit_eV_per_atom": 0.396, "band_gap_with_spin_orbit_eV": 3.24, "least_direct_gap_with_spin_orbit_eV": 3.28, "dimensions_of_bonding": 0, "is_polar": false, "nearest_neighbours_Å": {"C–H": 1.09, "C–C": 1.45, "C–I": 2.17}, "neighbours": {"C1": "4 C (1 at 1.45 and 3 at 1.57 Å)", "C2": "3 C at 1.56 Å and 1 I at 2.17 Å", "C3 and C4": "1 H at 1.09 Å and 3 C at 1.56 to 1.57 Å", "H1 and H2": "1 C at 1.09 Å", "I": "1 C at 2.17 Å"}, "lowest_mixture_of_other_formulas": [{"formula": "CH4", "space_group": "I-43m", "share_of_atoms": 0.5, "formation_energy_eV_per_atom": -0.258, "structure_is_from": "the Materials Project"}, {"formula": "C", "share_of_atoms": 0.433}, {"formula": "I2", "share_of_atoms": 0.067}], "energy_above_that_mixture_meV_per_atom": 524}, "measured": ["Measured at 294 K: a = 8.978 Å and c = 15.364 Å (Eaton et al., Journal of the American Chemical Society, 1999; COD 4116371). The relaxed volume is 6.6% smaller. In the measured cell, the relaxed fractional coordinates put every atom but H within 0.07 Å of its measured place, and every H within 0.29 Å. A measured place of H is often rough, above all where it was found with X-rays, which hardly see H and put it too near the atom that it is bonded to.", "Measured: volume 11.92 Å³/atom (294 K, diffraction)."], "structure": {"cell": {"a": 8.641, "c": 15.485}, "sites": [["C", "6c", 0, 0, 0.0469], ["C", "6c", 0, 0, 0.2193], ["C", "18h", 0.0862, 0.9138, 0.1625], ["C", "18h", 0.0857, 0.9143, 0.8951], ["H", "18h", 0.1537, 0.8463, 0.9199], ["H", "18h", 0.1545, 0.8455, 0.1867], ["I", "6c", 0, 0, 0.3593]], "relaxed_in": "r²SCAN+rVV10", "before_relaxation": {"source": "a measured one from the Crystallography Open Database", "space_group": "R-3m", "cell": {"a": 8.978, "c": 15.364}, "sites": [["C", "6c", 0, 0, 0.0476], ["C", "6c", 0, 0, 0.2226], ["C", "18h", 0.0823, 0.9177, 0.1646], ["C", "18h", 0.0819, 0.9181, 0.894], ["H", "18h", 0.1375, 0.8625, 0.9113], ["H", "18h", 0.1392, 0.8608, 0.1868], ["I", "6c", 0, 0, 0.3614]]}}, "notes_on_the_results": {"notes": ["Its volume ends 7% smaller than in the measured structure from which it began. The calculation leaves out thermal and zero-point expansion.", "The strongest bonds, judged by their lengths, form separate C₁₆H₁₂I₂ groups, and the shortest contact between those is C–H at 2.69 Å. Between atoms other than H it is C–C at 3.09 Å.", "No moments survive from a start with parallel spins.", "The band gap is direct, at the zone-boundary point k = (0, 0, 1.5). Here k is in the reciprocal axes of the conventional cell."]}, "run_times": {"relaxation_and_ground_state": ["The learned potential PET-MAD, first guess at the structure, which DFT may not use (30 atoms): 20 s on 4 vCPUs (AMD EPYC).", "r²SCAN+rVV10 single point, 2 runs (30 atoms, 3×3×3 k-mesh): 5 s and 13 s (spin-polarised) on 4 vCPUs (AMD EPYC).", "r²SCAN+rVV10 relaxation, 3 runs (30 atoms): from 6 s (32 k-points, 2 steps) to 20 s (3×3×3 k-mesh, 12 steps) on 16 vCPUs, summing to 35 s.", "r²SCAN+rVV10 single point with band energies, 3 runs (30 atoms, 32 k-points): from 5 s (bands at 15 k-points) to 8 s (bands at 38 k-points) on 16 vCPUs (AMD EPYC), summing to 20 s.", "r²SCAN+rVV10+SOC single point with band energies (30 atoms, 3×3×3 k-mesh, bands at 8 k-points): 7 s on 16 vCPUs (AMD EPYC).", "Together these used 19 vCPU-minutes."]}}